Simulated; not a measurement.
{"formula": "NaPr2(SO4)2F3", "space_group": "C2/c", "property": "orbital make-up of the electronic states", "method": {"name": "r²SCAN, with Löwdin's projections of the states", "program": "our DFT code", "known_error": "In our tests on 61 crystals, our DFT code and VASP agreed within 0.05 eV on a centre and 1 point on a share nine times in ten, but another choice of orbitals often changes a share by 10 to 60% of itself, and typically moves a centre by 0.1 eV, or by 0.3 for an early metal's d and 0.7 for a metal's p."}, "notes": ["Our DFT code projects the states on free atoms' orbitals, made orthogonal by Löwdin's method, and our own script averages over energy, so counts and shares are approximate.", "A shell's centre is the mean energy of the middle 80% of its filled states, over all its element's atoms, and its marks are the means around their 10% and 90% points. Its count includes its share of the bonds, so a formally empty shell has one too.", "What a shell has below the lowest energy that is counted, as in the 2s bands of N, O and F, is left out, so its count can be short.", "Energies are from the valence-band top, and states are counted down to −12 eV. A shell may have gaps between its marks, so its centre is a mean and needn't be a level. Weight in a distant band can pull a mark far out, and the centre too.", "The shares of the highest filled and the lowest empty state are means over any states that are degenerate with them. Those within 0.3 eV can differ, since a flatter band nearby can outweigh that state.", "The rest of the states lies in shells that aren't named, such as most elements' outer s, or in no orbital, as between the atoms. Most metals' empty p shells aren't projected on, so their neighbours' counts and shares take in part of that weight.", "The d shell of Pr is wide enough to take in part of the neighbours' states, so its weight in the filled states can be too high.", "The remaining notes are on the crystal's structure and ground state.", "Pr is calculated as trivalent, with its 4f electrons held in the core, so their moment and levels are left out. Its PAW file is pslibrary's, regenerated with an added f projector that was set by agreement with VASP.", "Pr's filled 4f level can really lie above the anions' bands, and narrow the gap greatly.", "The gap in r²SCAN is usually too narrow, unless a real 4f level lies inside it."], "values": {"filled_shells": {"Pr 5d": {"electrons_per_atom": 1.0, "centre_eV": -3.67, "lower_mark_eV": -6.9, "upper_mark_eV": -1.3}, "S 3p": {"electrons_per_atom": 1.2, "centre_eV": -6.04, "lower_mark_eV": -6.5, "upper_mark_eV": -4.1}, "O 2p": {"electrons_per_atom": 4.9, "centre_eV": -2.69, "lower_mark_eV": -6.5, "upper_mark_eV": -0.3}, "F 2p": {"electrons_per_atom": 5.6, "centre_eV": -2.54, "lower_mark_eV": -3.7, "upper_mark_eV": -1.7}}, "shares_within_0.3_eV_of_the_valence_band_top_percent": {"O 2p": 97, "F 2p": 1, "Pr 5d": 1, "the rest": 1}, "shares_within_0.3_eV_of_the_conduction_band_bottom_percent": {"Pr 5d": 80, "S 3p": 4, "O 2p": 3, "F 2p": 2, "the rest": 12}, "shares_of_the_highest_filled_state_percent": {"O 2p": 98, "F 2p": 1, "the rest": 1}, "shares_of_the_lowest_empty_state_percent": {"Pr 5d": 80, "S 3p": 3, "O 2p": 2, "F 2p": 1, "the rest": 13}}, "structure": {"cell": {"a": 15.656, "b": 6.93, "c": 8.241, "beta": 115.71}, "sites": [["Na", "4e", 0, 0.1223, 0.25], ["Pr", "8f", 0.1197, 0.4086, 0.962], ["S", "8f", 0.1786, 0.0853, 0.6619], ["O", "8f", 0.1197, 0.0901, 0.1139], ["O", "8f", 0.1308, 0.2357, 0.5263], ["O", "8f", 0.1943, 0.1504, 0.8451], ["O", "8f", 0.2249, 0.4527, 0.3208], ["F", "4e", 0, 0.7886, 0.25], ["F", "8f", 0.0446, 0.4436, 0.1602]], "relaxed_in": "r²SCAN", "starting_structure": "a calculated one from the Materials Project"}, "ground_state": {"method": "r²SCAN", "program": "our DFT code", "energy_above_hull_meV_per_atom": 0, "magnetic_order_without_4f_moments": "none"}, "run_times": {"this_property": ["Our DFT code, r²SCAN single point with density of states (32 atoms, 4×4×4 k-mesh, 648-point k-mesh for the density of states): 74 s on 16 vCPUs (AMD EPYC)."]}}